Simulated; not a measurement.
{"formula": "RhPt4Zn5", "space_group": "P4/mmm", "property": "plasma frequency and Fermi velocity", "method": {"name": "r²SCAN", "program": "The DFT code and BoltzTraP2 26.3.1", "known_error": "In our tests on 28 metals, its plasma frequencies missed the measured ones by 13% in the median and were mostly too high, most of all in the magnets Fe and FeSn, at 1.7 and 2.6 times the measured."}, "notes": ["BoltzTraP2 interpolated the bands from 952 irreducible k-points. The sums over the Fermi surface are at 300 K, without spin–orbit coupling. The plasma frequency is Drude's, unscreened. All electrons are taken to have one mean free path λ, which isn't calculated. Correlations that make electrons heavier are left out."], "structure": {"cell": {"a": 3.067, "c": 14.812}, "sites": [["Rh", "1a", 0, 0, 0], ["Pt", "2g", 0, 0, 0.1985], ["Pt", "2g", 0, 0, 0.3997], ["Zn", "1d", 0.5, 0.5, 0.5], ["Zn", "2h", 0.5, 0.5, 0.095], ["Zn", "2h", 0.5, 0.5, 0.2982]], "relaxed_in": "r²SCAN", "starting_structure": "a calculated one from the Alexandria database"}, "values": {"plasma_frequency_eV": 5.32, "rms_fermi_velocity_1e5_m_per_s": 7.29, "resistivity_times_mean_free_path_1e-16_ohm_m2": 14.0, "lowest_plasma_frequency_eV": 4.63, "highest_plasma_frequency_eV": 5.63, "resistivity_times_mean_free_path_along_best_axis_1e-16_ohm_m2": 11.7, "resistivity_times_mean_free_path_along_worst_axis_1e-16_ohm_m2": 23.6}, "ground_state": {"method": "r²SCAN", "program": "dft", "energy_above_hull_meV_per_atom": 33, "magnetic_order": "none"}, "notes_on_the_results": {"notes": ["The plasma frequency is 5.63 eV in the ab plane and 4.63 along c, with a root mean square of 5.32. On their own k-mesh, these sums have 0.28 states per eV and atom at the Fermi level.", "The resistivity times λ is 11.7 × 10⁻¹⁶ Ω m² in the ab plane and 23.6 along c, with a harmonic mean of 14.0."]}, "run_times": {"this_property": ["r²SCAN single point with band energies (10 atoms, 324 k-points, bands at 70 k-points): 19 s on 4 vCPUs (AMD EPYC).", "r²SCAN single point with band energies, 6 runs (10 atoms, 324 k-points): from 10 s (bands at 156 k-points) to 24 s (bands at 952 k-points) on 16 vCPUs (AMD EPYC), summing to 95 s.", "BoltzTraP2, band interpolation and Boltzmann transport, 4 runs (10 atoms, 11 bands): from 15 s (70 irreducible k-points) to 17 s (156 irreducible k-points) on 4 vCPUs (AMD EPYC), summing to 62 s.", "Together these used 31 vCPU-minutes."]}}